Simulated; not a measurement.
{"formula": "BaSbF", "space_group": "P2_1/m", "property": "plasma frequency and Fermi velocity", "method": {"name": "r²SCAN+rVV10", "program": "Our DFT code and BoltzTraP2 26.3.1", "known_error": "In our tests on 28 metals, its plasma frequencies missed the measured ones by 13% in the median and were mostly too high, most of all in the magnets Fe and FeSn, at 1.7 and 2.6 times the measured."}, "notes": ["BoltzTraP2 interpolated the bands from 13709 irreducible k-points. The sums over the Fermi surface are at 300 K, without spin–orbit coupling. The plasma frequency is Drude's, unscreened. All electrons are taken to have one mean free path λ, which isn't calculated. Correlations that make electrons heavier are left out."], "caution": "The crystal's structure or ground state is in some doubt; see the notes after the results.", "values": {"plasma_frequency_eV": 1.59, "rms_fermi_velocity_1e5_m_per_s": 5.53, "resistivity_times_mean_free_path_1e-16_ohm_m2": 135, "lowest_plasma_frequency_eV": 0.4, "highest_plasma_frequency_eV": 2.43, "resistivity_times_mean_free_path_along_best_axis_1e-16_ohm_m2": 67.1, "resistivity_times_mean_free_path_along_worst_axis_1e-16_ohm_m2": 636}, "structure": {"cell": {"a": 4.578, "b": 4.458, "c": 8.464, "beta": 92.25}, "sites": [["Ba", "2e", 0.2381, 0.25, 0.3301], ["Sb", "2e", 0.7118, 0.25, 0.0064], ["F", "2e", 0.7507, 0.25, 0.4998]], "relaxed_in": "r²SCAN+rVV10", "starting_structure": "a calculated one from the Alexandria database"}, "ground_state": {"method": "r²SCAN+rVV10", "program": "our DFT code", "energy_above_hull_meV_per_atom": 70, "magnetic_order": "none"}, "repeats": [{"of": "a sum over the Fermi surface", "report": ["Fermi surface at 300 K, on the structure that our DFT code relaxed, by BoltzTraP2 on VASP's bands in r²SCAN+rVV10 without spin–orbit coupling.", "The plasma frequency is 2.43 eV along b, 1.22 along a and 0.40 normal to the ab plane, with a root mean square of 1.58. The root-mean-square velocity is 5.54 × 10⁵ m/s. On its own k-mesh and at 300 K, this sum has 0.090 states per eV and atom at the Fermi level.", "With one mean free path for all electrons, the resistivity times that path is 67.4 × 10⁻¹⁶ Ω m² along b, 174 at 2° from a and 638 at 2° from the normal to the ab plane, with a harmonic mean of 135.", "Each run chooses its own uniform k-mesh, which here has 53,280 points, so part of any difference from another run may be the mesh's."], "run_times": {"this_calculation": ["BoltzTraP2, band interpolation and Boltzmann transport, 4 runs (6 atoms, 3 bands): from 4 s (128 irreducible k-points) to 37 s (2,436 irreducible k-points) on 4 vCPUs, summing to 50 s.", "BoltzTraP2, band interpolation and Boltzmann transport, 2 runs (6 atoms, 3 bands): 1.8 min (6,743 irreducible k-points) and 11 min (13,709 irreducible k-points) on 32 vCPUs (Intel Xeon)."]}}], "notes_on_the_results": {"notes": ["The plasma frequency is 2.43 eV along b, 1.22 along a and 0.40 normal to the ab plane, with a root mean square of 1.59. On their own k-mesh, these sums have 0.090 states per eV and atom at the Fermi level.", "The resistivity times λ is 67.1 × 10⁻¹⁶ Ω m² along b, 173 at 2° from a and 636 at 2° from the normal to the ab plane, with a harmonic mean of 135.", "The remaining notes are on the crystal's structure and ground state.", "The ground state's bands, in r²SCAN+rVV10, touch or overlap only slightly, and that functional can close a real gap."]}, "run_times": {"this_property": ["Our DFT code, r²SCAN+rVV10 single point with band energies, 15 runs (6 atoms, 280 k-points): from 6 s (bands at 320 k-points) to 85 s (bands at 3,427 k-points) on 16 vCPUs, summing to 6.7 min.", "BoltzTraP2, band interpolation and Boltzmann transport, 4 runs (6 atoms, 3 bands): from 4 s (128 irreducible k-points) to 25 s (2,436 irreducible k-points) on 4 vCPUs (Intel Xeon), summing to 39 s.", "BoltzTraP2, band interpolation and Boltzmann transport, 2 runs (6 atoms, 3 bands): 1.7 min (6,743 irreducible k-points) and 17 min (13,709 irreducible k-points) on 32 vCPUs.", "Together these used 12 vCPU-hours."]}}